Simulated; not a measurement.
{"formula": "CaCo2SbN", "space_group": "Cmcm", "property": "Mössbauer parameters", "of": {"nucleus": "121Sb"}, "method": {"name": "r²SCAN", "program": "dft", "known_error": "In our tests its isomer shifts missed 16 measured ones by 0.5 mm/s on average, and its quadrupole couplings missed 83 measured ones of various elements, three of them Sb's, by 10% in the median."}, "notes": ["The parameters are for atoms at rest. Velocities are for the γ ray of 37.13 keV. The coupling is eQVzz, for the ground level's tabulated quadrupole moment Q of −543 mb (Stone, IAEA, INDC(NDS)-0833, 2021).", "The hyperfine field rests on the calculated magnetic order, leaves out its orbital and dipolar parts, and isn't given as a value. At Sb in Pd₂MnSb it was 15% too large (Phys. Rev. C 13, OSTI 7362589).", "The isomer shift is against InSb, from the density at the nucleus by a straight line that is fitted to the measured shifts of 16 sites. In our tests that line put InSb itself at +0.47 mm/s, and not at zero. How well it ranks similar crystals hasn't been tested.", "Spin–orbit coupling is left out, which can move the gradients at and beside Sb. In our tests it moved some heavy elements' by next to nothing, and Bi's in Bi₂Se₃ by over half.", "The gradients are those of the magnetic state, whose order, uneven filling of the orbitals or slight distortion can give a site a gradient or an asymmetry that the structure's symmetry forbids.", "The remaining notes are on the crystal's structure and ground state.", "r²SCAN can give a metal moments that are too large, or that the real one lacks, and can choose the wrong order.", "r²SCAN puts the magnetic metals Cr, Fe and Co too low in energy beside many of their compounds, so this crystal's energy above the hull may be too high."], "values": {"sites": {"Sb": {"isomer_shift_mm_per_s": 2.23, "quadrupole_coupling_mm_per_s": -3.42, "Vzz_1e21_V_per_m2": 7.79, "asymmetry": 0.35, "Vzz_axis": "along b", "contact_hyperfine_field_T": null}}}, "structure": {"cell": {"a": 3.869, "b": 11.712, "c": 6.872}, "sites": [["Ca", "4c", 0, 0.4615, 0.25], ["Co", "8f", 0, 0.1437, 0.0587], ["Sb", "4c", 0, 0.7349, 0.25], ["N", "4a", 0, 0, 0]], "relaxed_in": "r²SCAN", "starting_structure": "a calculated one from the Alexandria database"}, "ground_state": {"method": "r²SCAN", "program": "dft", "energy_above_hull_meV_per_atom": 36, "magnetic_order": "antiferromagnetic"}, "notes_on_the_results": {"notes": ["At Sb the calculation gives a contact hyperfine field of zero.", "By Löwdin's projections, Sb's valence shell holds 1.58 s and 3.83 p electrons, of which the p orbital along the axis of Vzz holds 1.23 electrons, and the two across it 1.30 each on average. These counts move charge from anions to cations, so they compare only between sites with like neighbours, and to about 0.03 electron. In our tests an imbalance of under 0.2 electron followed the gradient poorly. In a few test crystals an s electron was worth about −19 mm/s of shift, and a p electron +1."]}, "run_times": {"this_property": ["r²SCAN single point with electric field gradients, 2 runs (10 atoms, spin-polarised): 1.9 min (1,152 k-points) and 3.7 min (2,592 k-points) on 16 vCPUs (AMD EPYC).", "r²SCAN single point (10 atoms, 800 k-points, spin-polarised): 93 s on 16 vCPUs (AMD EPYC).", "Together these used 1.9 vCPU-hours."]}}